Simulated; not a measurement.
{"formula": "Sr3Zn2Ga", "space_group": "P4/mmm", "property": "relaxed structure and formation energy", "method": {"name": "r²SCAN", "program": "dft", "known_error": "On alloys and other crystals with few anions or none in our tests, it missed measured formation enthalpies by 0.05 eV per atom and volumes by 1.5% on average. Its competing phases and elements may have used any of our builds. Put on one zero, their energies agreed within 0.13 meV per atom in nine of ten, but about one magnetic run in fifty ended in another state."}, "notes": ["A learned potential took the relaxation's first steps, and DFT finished it. No distortion of lower symmetry was looked for, except any that an order of spins or orbitals brings, so the crystal may be unstable against one.", "The hull is built from a list of measured and predicted phases of these elements, in the same method. Most of those were relaxed by a learned potential and then loosely by DFT, which in a few left the potential's cell as it was.", "The states at the Fermi level are averaged over about 0.1 eV.", "A label such as Sr1 counts that element's sites, in the structure's order.", "The formation energy is relative to fcc Sr (ferromagnetic in r²SCAN, unlike the real metal; the moments lower that metal by about 8 meV per Sr atom), hcp Zn and α-Ga.", "Our list of phases has no other structure of this formula, so none was compared."], "structure": {"cell": {"a": 3.888, "c": 11.628}, "sites": [["Sr", "1a", 0, 0, 0], ["Sr", "2g", 0, 0, 0.3352], ["Zn", "2h", 0.5, 0.5, 0.1694], ["Ga", "1d", 0.5, 0.5, 0.5]], "relaxed_in": "r²SCAN", "before_relaxation": {"source": "a calculated one from the Alexandria database", "space_group": "P4/mmm", "cell": {"a": 3.922, "c": 11.635}, "sites": [["Sr", "1a", 0, 0, 0], ["Sr", "2g", 0, 0, 0.3363], ["Zn", "2h", 0.5, 0.5, 0.1703], ["Ga", "1d", 0.5, 0.5, 0.5]]}}, "values": {"formation_energy_eV_per_atom": -0.244, "energy_above_hull_meV_per_atom": 60, "cohesive_energy_eV_per_atom": 2.11, "band_gap_eV": 0.0, "states_at_fermi_level_per_eV_per_atom": 0.59, "unenhanced_sommerfeld_coefficient_mJ_per_K2_per_mol_of_atoms": 1.4, "density_g_per_cm3": 4.38, "volume_Å3_per_atom": 29.29, "magnetic_order": "none", "dimensions_of_bonding": 3, "is_polar": false, "nearest_neighbours_Å": {"Sr–Ga": 3.35, "Sr–Zn": 3.36}, "neighbours": {"Sr1": "8 Zn at 3.38 Å and 6 Sr (4 at 3.89 and 2 at 3.90 Å)", "Sr2": "4 Ga at 3.35 Å, 4 Zn at 3.36 Å and 6 Sr (1 at 3.83, 4 at 3.89 and 1 at 3.90 Å)", "Zn": "8 Sr (4 at 3.36 and 4 at 3.38 Å)", "Ga": "8 Sr at 3.35 Å"}, "shortest_distances_of_other_pairs_Å": {"Zn–Ga": 3.84, "Zn–Zn": 3.89, "Ga–Ga": 3.89}, "lowest_mixture_of_other_formulas": [{"formula": "SrZn", "space_group": "Pnma", "share_of_atoms": 0.571, "formation_energy_eV_per_atom": -0.201, "structure_is_from": "the Materials Project"}, {"formula": "Sr8Ga7", "space_group": "P2_13", "share_of_atoms": 0.357, "formation_energy_eV_per_atom": -0.481, "structure_is_from": "the Materials Project"}, {"formula": "SrZn2", "space_group": "Imma", "share_of_atoms": 0.071, "formation_energy_eV_per_atom": -0.246, "structure_is_from": "the Materials Project"}], "energy_above_that_mixture_meV_per_atom": 60}, "notes_on_the_results": {"notes": ["No lower state came from starting with parallel or opposed spins."]}, "run_times": {"relaxation_and_ground_state": ["The learned potential PET-MAD, first guess at the structure, which DFT may not use (6 atoms): 13 s on 4 vCPUs (AMD EPYC).", "r²SCAN single point, 13 runs: from 7 s (6 atoms, 243 k-points, light settings) to 19 s (12 atoms, 98 k-points, spin-polarised, light settings) on 4 vCPUs (AMD EPYC), summing to 2.8 min.", "r²SCAN single point (12 atoms, 128 k-points, spin-polarised, light settings): 8 s on 16 vCPUs (AMD EPYC).", "r²SCAN relaxation (6 atoms, 256 k-points, 4 steps): 17 s on 4 vCPUs (AMD EPYC).", "r²SCAN relaxation (6 atoms, 486 k-points, 5 steps): 22 s on 16 vCPUs (Intel Xeon).", "r²SCAN single point with band energies (6 atoms, 256 k-points, bands at 126 k-points): 17 s on 4 vCPUs (AMD EPYC).", "Together these used 22 vCPU-minutes."]}}